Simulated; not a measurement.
{"formula": "LiMnPO4", "space_group": "Pnma", "property": "the electronic and static permittivities, Born charges and optical vibrations at Γ", "method": {"name": "the dielectric response, starting from the crystal as relaxed in r²SCAN0", "program": "our DFT code", "run_in": "r²SCAN, with HSE06's ε∞", "as_run": ["A magnet's response isn't set up here in r²SCAN0, so the crystal was relaxed again in r²SCAN. Its cell is then 1.1% larger, and its gap on the k-mesh is 3.56 eV."], "in_general": "Perturbation theory gives the electronic permittivity and, except in most magnets, the Born charges. Where it can't take the ground state's functional, another stands in. Harmonic vibrations give the ions' part. Against measurements, r²SCAN's electronic permittivity was typically 5% off (HSE06's 2%), at worst 31% high or 66% low, and the top frequency 3%. Across 120 crystals, r²SCAN's static permittivity was typically 4% off below 20, and 21% above. Our DFT code gives the electrons' response and force constants. A repeat uses VASP. Our own scripts take slopes where runs give only forces or Berry phases, impose symmetry and sum rules, find the modes, and apply Gonze and Lee's formulas.", "caveats": ["Our DFT code calculated the vibrations at Γ and the Born charges in r²SCAN, from the forces and the Berry phases with atoms moved, for the relaxed crystal, in its magnetic order. Perturbation theory here doesn't take that functional with spin, so the electronic permittivity is HSE06's, on the same structure. In our tests HSE06's electronic permittivity was 5% below the measured one in MnO, and 7 to 25% below PBEsol+U's in four oxides."]}, "notes": ["A magnet's response isn't set up here in r²SCAN0, so the crystal was relaxed again in r²SCAN. Its cell is then 1.1% larger, and its gap on the k-mesh is 3.56 eV.", "Our DFT code calculated the vibrations at Γ and the Born charges in r²SCAN, from the forces and the Berry phases with atoms moved, for the relaxed crystal, in its magnetic order. Perturbation theory here doesn't take that functional with spin, so the electronic permittivity is HSE06's, on the same structure. In our tests HSE06's electronic permittivity was 5% below the measured one in MnO, and 7 to 25% below PBEsol+U's in four oxides."], "structure": {"cell": {"a": 10.379, "b": 6.066, "c": 4.699}, "sites": [["Li", "4a", 0, 0, 0], ["Mn", "4c", 0.2195, 0.25, 0.4708], ["P", "4c", 0.409, 0.25, 0.9087], ["O", "4c", 0.0456, 0.25, 0.7135], ["O", "4c", 0.4052, 0.25, 0.2307], ["O", "8d", 0.1604, 0.5491, 0.2772]], "relaxed_in": "r²SCAN0", "starting_structure": "a measured one from the Crystallography Open Database"}, "values": {"electronic_permittivity": "2.8 (in HSE06, on the structure from r²SCAN)", "static_permittivity": 9.3, "refractive_index": "1.674 (in HSE06, on the structure from r²SCAN)", "birefringence": "0.013 (in HSE06, on the structure from r²SCAN)", "lowest_optical_vibration_at_Γ_in_cm⁻¹": "88 (in r²SCAN)", "highest_vibration_at_Γ_without_the_longitudinal_shift_in_cm⁻¹": "1128 (in r²SCAN)", "highest_vibration_at_Γ_with_the_longitudinal_shift_in_cm⁻¹": 1167}, "notes_on_the_results": {"notes": ["Electronic permittivity ε∞, with the ions held: 2.82 along a, 2.80 along b and 2.78 along c, with a mean of 2.80. Well below the gap and above the vibrations, the mean gives a refractive index of 1.674, and the birefringence is 0.013.", "Born charges in e, as means over directions: Li +1.11 (principal values +0.83, +1.16 and +1.34), Mn +2.44 (principal values +2.14, +2.56 and +2.61), P +3.36, O1 −1.71 (principal values −2.49, −1.39 and −1.26), O2 −1.66 (principal values −2.44, −1.36 and −1.19), O3 −1.77 (principal values −2.46, −1.68 and −1.17).", "Static permittivity, with the ions free and the cell held: 9.48 along a, 10.0 along b and 8.29 along c, with a mean of 9.26. Of the 6.46 that the ions add to the mean, 1.35 comes from the vibration at 233 cm⁻¹ (kinetic energy 36% Mn, 27% O and 27% Li), 1.26 from that at 140 cm⁻¹ (72% Li and 20% O) and 0.60 from that at 223 cm⁻¹ (49% O, 24% Mn and 19% Li). The lowest vibration that adds 0.1 or more is at 128 cm⁻¹ (52% O, 26% P and 16% Li), and adds 0.25. The polar vibrations' mean frequency, weighted by what each adds and taken over inverse squares, is 206 cm⁻¹.", "Optical vibrations at Γ, without the longitudinal shift, run from 88 to 1128 cm⁻¹, and number 81. The lowest one's kinetic energy is 43% O, 25% P and 23% Mn, and the highest one's 56% O and 43% P. With the field that a long polar wave brings, the highest frequency in any direction is 1167 cm⁻¹.", "For comparison, the crystal was relaxed again and calculated wholly in PBEsol, with a U of 3.9 eV on Mn. Its volume there is 1.0% larger. That gives a mean electronic permittivity of 3.04 and a static one of 9.74, with the lowest vibration at 86 cm⁻¹."]}, "run_times": {"this_calculation": ["Our DFT code, r²SCAN single point (28 atoms, 36 k-points, spin-polarised): 21 s on 4 vCPUs (AMD EPYC).", "Our DFT code, r²SCAN single point (28 atoms, 126 k-points, spin-polarised): 26 s on 16 vCPUs (Intel Xeon).", "Our DFT code, r²SCAN relaxation (28 atoms, 36 k-points, spin-polarised, 6 steps): 19 s on 16 vCPUs (AMD EPYC).", "Our DFT code, r²SCAN single point with band energies, 3 runs (28 atoms, 126 k-points, spin-polarised): from 16 s (bands at 7 k-points) to 30 s (bands at 73 k-points) on 16 vCPUs (AMD EPYC), summing to 68 s.", "Our DFT code, r²SCAN finite-difference Γ-point phonons with their ground state (28 atoms, 36 k-points, spin-polarised): 21 min on 16 vCPUs (AMD EPYC).", "Our DFT code, r²SCAN single point with Berry-phase polarisation, 26 runs (28 atoms, 60 k-points, spin-polarised): 45 s to 3.1 min each on 16 vCPUs, summing to 36 min.", "Our DFT code, HSE06 single point (28 atoms, 8 k-points, spin-polarised): 31 s on 16 vCPUs (AMD EPYC).", "Our DFT code, HSE06 DFPT permittivity and Born charges with their ground state (28 atoms, 8 k-points, spin-polarised): 4.6 min on 16 vCPUs (AMD EPYC).", "Our DFT code, PBEsol+U single point (28 atoms, 36 k-points, spin-polarised): 19 s on 4 vCPUs (AMD EPYC).", "Our DFT code, PBEsol+U single point (28 atoms, 126 k-points, spin-polarised): 21 s on 16 vCPUs (AMD EPYC).", "Our DFT code, PBEsol+U relaxation (28 atoms, 36 k-points, spin-polarised, 6 steps): 17 s on 16 vCPUs (AMD EPYC).", "Our DFT code, PBEsol+U single point with band energies, 3 runs (28 atoms, 126 k-points, spin-polarised): from 50 s (bands at 15 k-points) to 95 s (bands at 73 k-points) on 16 vCPUs (AMD EPYC), summing to 3.3 min.", "Our DFT code, PBEsol+U DFPT Γ-point phonons, permittivity and Born charges with their ground state (28 atoms, 36 k-points, spin-polarised): 28 min on 16 vCPUs (Intel Xeon).", "Together these used 26 vCPU-hours."]}}